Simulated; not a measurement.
{"formula": "Sn2Sb2Te5", "space_group": "P-3m1", "property": "Bader charges", "method": {"name": "r²SCAN+rVV10, with Bader's analysis of the density", "program": "our DFT code", "known_error": "In our tests on over 100 crystals, our DFT code's and VASP's mean charges of an element differed by 0.01 e in the median, and by about 0.3 e at most, in perchlorates, where our DFT code's match a calculation with all the electrons."}, "notes": ["Sites are numbered by element in the order of the structure's list, and are given only where an element's atoms differ by 0.05 e or more.", "A Bader charge is not an oxidation state: in a salt it's usually smaller, and in an alloy it also counts how the atoms share the space.", "Our own script averages the atoms' charges, and gives any maximum of the density on a bond between two like atoms of a non-metal or metalloid to those atoms.", "The values leave out spin–orbit coupling.", "The remaining notes are on the crystal's structure and ground state.", "Without spin–orbit coupling, a narrow gap in r²SCAN+rVV10 of a compound of Sb, Te, Hg or Tl can be too wide as well as too narrow.", "With spin–orbit coupling a gap in r²SCAN+rVV10 is usually too narrow, so it needn't be nearer the real one than the gap without."], "values": {"mean_charges_e": {"Sn": 0.69, "Sb": 0.59, "Te": -0.51}, "charges_of_unlike_sites_e": {"Te1": -0.68, "Te2": -0.35, "Te3": -0.59}, "mean_basin_volumes_Å3": {"Sn": 25.3, "Sb": 26.4, "Te": 37.5}}, "structure": {"cell": {"a": 4.369, "c": 17.587}, "sites": [["Sn", "2d", "1/3", "2/3", 0.1076], ["Sb", "2c", 0, 0, 0.3246], ["Te", "1a", 0, 0, 0], ["Te", "2d", "1/3", "2/3", 0.4179], ["Te", "2d", "1/3", "2/3", 0.7872]], "relaxed_in": "r²SCAN+rVV10", "starting_structure": "a calculated one, made by putting other elements into a structure from the Materials Project or the Crystallography Open Database and relaxing it with the learned potential PET-OMat"}, "ground_state": {"method": "r²SCAN+rVV10", "program": "our DFT code", "energy_above_hull_meV_per_atom": 2, "magnetic_order": "none"}, "run_times": {"this_property": ["Our DFT code, r²SCAN+rVV10 single point with Bader charges (9 atoms, 225 k-points): 27 s on 4 vCPUs (AMD EPYC)."]}}